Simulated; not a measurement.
{"material": "amorphous SiO₂/largely crystalline HfO₂ with an oxide layer of 75% Li and 25% Eu", "family": "dipole layers between amorphous silica and largely crystalline hafnia", "design": {"dopant": "Li", "codopant": "Eu", "share": 25}, "added_cations_1e14_per_cm2": {"Eu": 1.81, "Li": 5.44}, "method": "Learned potentials made this structure. NEP89 quenched the two films, and PET-MAD relaxed them, and then, with every mass set to 25 u, melted the middle of the stack at 5000 K, held it at 3200 K for 4.5 ps, cooled it to 1400 K in 9 ps and then to 100 K, and relaxed it. r²SCAN in VASP at 420 eV (PAW, Γ point, dipole correction) then relaxed it for up to 12 steps, towards 0.12 eV/Å. Atoms tagged 0 stayed where the potentials put them, and those tagged 2 moved as one body. A threshold shift is the vacuum step of a blank, which is the same stack with a layer of HfO₂, less this stack's. The learned potential is poor for open 4f shells, so it melted Y in place of Eu, and only the DFT relaxation tells the two apart. There Eu is trivalent, with its 4f electrons held in the core, so their levels are left out of the gap. Our DFT code has no PAW file of Eu, Gd or Yb with 4f in the core, so VASP calculated these cells. The undoped ones are our DFT code's.", "check_against_measurements": "This method missed its check: for six elements, differences between mean shifts were 0.32 V off, where 0.25 was allowed and predicting no change gives 0.44. That supports a large change's direction, and not its size. The other quantities are unchecked. No measured shift was compared for Eu. No measured shift was compared for Li.", "limits": "There is no silicon channel, gate metal or fixed charge, and the layer was put at the interface by hand. The potentials have no explicit long-range electrostatics. PET-MAD's energies favour large dipoles more than r²SCAN's do, so it probably exaggerates differences between layers. The slab's free faces can set its gap. The melt's height is fixed by an assumed volume for each oxide, which the added thickness mostly repeats.", "note": "This is one small glass. Its step scatters from glass to glass by 0.6 to 1.2 V, depending on the layer, so only the mean of many is a prediction. A state's shares are of its weight inside VASP's PAW spheres, and another division would give other shares.", "zero_of_the_shifts": "The blank only adds HfO₂ to HfO₂, which should shift nothing, yet its vacuum step lies 0.26 ± 0.05 V from that of the stack with no layer, for an unknown cause. So the zero of these shifts is unsure by about that much, and those from the blank were mostly more negative than the measured ones.", "threshold_shift_of_all_cells_V": {"mean": -0.708, "standard_error": 0.075, "cells": 128, "mean_from_the_stack_with_no_layer": -0.443}, "r2SCAN": {"vacuum_step_hafnia_less_silica_eV": -1.374, "slab_gap_eV": 4.137, "highest_filled_state_shares": {"O": 0.92, "Si": 0.0, "Hf": 0.05, "Li": 0.0, "Eu": 0.02}, "lowest_empty_state_shares": {"O": 0.15, "Si": 0.0, "Hf": 0.85, "Li": 0.0, "Eu": 0.0}, "threshold_shift_V": -0.417, "largest_force_left_eV_per_angstrom": 0.083, "dopants": {"Eu": {"effective_coordination_number": 5.92, "oxygen_bond_angstrom": 2.36, "share_of_its_oxygens_on_Si": 0.62, "share_of_its_oxygens_on_Hf": 0.69}, "Li": {"effective_coordination_number": 2.79, "oxygen_bond_angstrom": 1.955, "share_of_its_oxygens_on_Si": 0.69, "share_of_its_oxygens_on_Hf": 0.56}}, "Si_O_Si_bridges": 40, "oxygens_on_one_Si": 16, "O_O_bonds": 0}, "structure_from_the_learned_potentials": {"cell_angstrom": [10.5, 10.5, 28.0], "elements": "O O Si O Si O Si O O O O Si O Si O O Si O O O O O O Si O O O O Si O O O Si Si Si O O Si O O Si O Si O O Si Si O O Si O Si Si O Si Si O O O O O O O O O O O Si O O Si Si Hf O O Hf O Hf Hf O O O O O O Hf O Hf O O O O O Hf Hf O Hf Hf O O Hf Hf O O Hf Hf Hf O O Hf O Hf O O O O O O Hf Hf O O O Hf O Hf O O O O O O O O O O O O Hf O O O Hf Hf Li Li Li O Eu Eu Li O Li O O O Li O", "tags": "11100011000100101010111111001111011110100100110001010000101110011011010122222211221222221121222212211121121121211122221212121121112111112112112111111111111111", "positions_angstrom": [[7.633, 3.021, 10.343], [2.936, 5.557, 10.058], [3.175, 6.354, 11.454], [10.055, 2.446, 9.112], [4.059, 4.326, 6.162], [10.076, 6.903, 7.954], [1.609, 6.543, 13.988], [4.978, 8.979, 14.802], [9.13, 8.247, 6.075], [6.52, 6.773, 7.917], [8.006, 0.011, 6.007], [4.571, 9.095, 10.857], [5.602, 4.932, 6.096], [1.937, 6.441, 5.854], [1.141, 7.669, 9.882], [5.473, 0.71, 6.745], [5.798, 5.424, 12.93], [7.048, 4.171, 8.149], [7.806, 8.576, 14.168], [9.766, 10.467, 7.86], [9.015, 0.475, 10.403], [5.414, 8.25, 9.787], [3.898, 10.499, 10.242], [3.906, 1.477, 9.468], [5.469, 1.934, 9.286], [9.16, 6.939, 12.285], [3.003, 5.303, 5.316], [2.064, 6.485, 7.479], [5.024, 10.028, 13.488], [6.545, 2.899, 16.171], [3.158, 2.876, 9.924], [4.35, 5.526, 12.219], [3.913, 1.186, 6.589], [8.307, 6.196, 11.156], [6.378, 3.315, 9.361], [6.121, 0.515, 14.143], [3.464, 7.977, 11.35], [9.46, 9.825, 6.37], [6.968, 5.525, 11.813], [7.665, 1.368, 8.202], [1.809, 9.397, 6.112], [7.876, 7.396, 10.062], [6.841, 5.403, 7.094], [6.835, 9.361, 8.121], [5.618, 9.414, 12.073], [9.247, 3.353, 10.359], [6.793, 7.977, 8.976], [0.389, 10.054, 5.586], [3.007, 0.001, 5.879], [9.73, 0.912, 14.641], [3.948, 2.685, 5.87], [3.67, 4.331, 9.297], [1.074, 7.456, 8.315], [0.328, 6.162, 5.549], [9.141, 1.09, 8.876], [9.542, 6.713, 6.427], [8.496, 0.607, 15.696], [3.537, 4.511, 7.643], [0.484, 0.044, 15.278], [1.816, 6.189, 12.38], [9.251, 4.996, 10.457], [3.166, 1.264, 8.034], [1.465, 8.93, 7.674], [9.907, 2.633, 11.658], [0.97, 5.36, 14.885], [2.218, 7.992, 5.35], [9.285, 0.558, 13.118], [6.818, 4.299, 15.367], [8.254, 5.712, 6.314], [0.903, 0.235, 11.55], [6.946, 0.243, 7.251], [10.022, 0.95, 11.67], [9.87, 8.994, 22.246], [2.866, 2.497, 20.678], [8.115, 4.901, 22.673], [8.119, 1.087, 21.158], [9.865, 2.499, 20.675], [4.617, 1.087, 21.161], [1.351, 5.364, 17.12], [7.627, 3.886, 18.479], [2.867, 7.745, 20.661], [1.118, 10.139, 22.678], [8.066, 1.298, 18.952], [8.121, 10.143, 22.679], [9.869, 5.217, 20.859], [6.369, 8.996, 22.25], [6.367, 10.472, 20.869], [1.12, 6.332, 21.141], [5.992, 5.422, 16.324], [4.913, 3.872, 18.468], [4.615, 10.142, 22.684], [3.025, 8.877, 16.889], [9.873, 7.745, 20.659], [2.869, 3.75, 22.259], [6.368, 3.753, 22.254], [8.116, 2.457, 22.63], [3.022, 3.134, 18.657], [9.867, 3.751, 22.257], [9.87, 10.471, 20.863], [3.158, 6.267, 17.006], [3.954, 0.131, 17.53], [4.743, 7.064, 15.586], [4.62, 2.455, 22.635], [2.322, 3.532, 16.62], [6.408, 8.573, 18.782], [1.118, 1.086, 21.157], [6.434, 2.228, 18.222], [3.117, 0.799, 15.792], [1.118, 7.696, 22.617], [9.245, 0.09, 17.69], [1.119, 4.895, 22.675], [9.717, 7.755, 18.405], [1.396, 4.256, 18.8], [4.815, 6.626, 19.042], [6.368, 5.218, 20.853], [8.121, 7.703, 22.612], [6.364, 2.498, 20.674], [2.87, 5.215, 20.861], [3.086, 7.684, 18.515], [8.119, 6.336, 21.139], [8.208, 9.282, 19.032], [4.62, 4.899, 22.675], [7.795, 6.696, 18.933], [2.868, 8.994, 22.249], [8.697, 8.673, 16.663], [6.986, 9.618, 15.544], [1.114, 2.452, 22.632], [6.056, 8.028, 16.87], [5.838, 6.6, 14.018], [5.964, 4.081, 13.919], [6.37, 7.748, 20.66], [10.411, 2.378, 14.84], [2.333, 1.305, 18.166], [4.662, 1.447, 19.024], [10.336, 1.755, 17.577], [8.267, 4.902, 15.023], [4.622, 7.702, 22.612], [6.032, 0.263, 17.219], [6.34, 5.317, 18.333], [2.868, 10.47, 20.865], [0.249, 9.425, 18.232], [4.464, 9.218, 18.977], [4.619, 6.334, 21.14], [1.37, 1.794, 16.301], [5.541, 2.168, 14.662], [9.408, 2.946, 18.836], [9.946, 4.073, 14.44], [0.647, 7.843, 14.15], [9.158, 7.083, 14.919], [2.3, 9.437, 14.694], [0.353, 7.014, 11.374], [3.045, 7.139, 14.465], [8.127, 8.786, 12.39], [1.222, 6.858, 18.871], [10.089, 6.37, 16.945], [5.228, 4.398, 9.781], [1.544, 9.46, 10.422], [3.51, 10.384, 13.192]]}, "structure_after_r2SCAN": {"cell_angstrom": [10.5, 10.5, 28.0], "elements": "O O Si O Si O Si O O O O Si O Si O O Si O O O O O O Si O O O O Si O O O Si Si Si O O Si O O Si O Si O O Si Si O O Si O Si Si O Si Si O O O O O O O O O O O Si O O Si Si Hf O O Hf O Hf Hf O O O O O O Hf O Hf O O O O O Hf Hf O Hf Hf O O Hf Hf O O Hf Hf Hf O O Hf O Hf O O O O O O Hf Hf O O O Hf O Hf O O O O O O O O O O O O Hf O O O Hf Hf Li Li Li O Eu Eu Li O Li O O O Li O", "tags": "11100011000100101010111111001111011110100100110001010000101110011011010122222211221222221121222212211121121121211122221212121121112111112112112111111111111111", "positions_angstrom": [[7.65, 3.064, 10.356], [2.912, 5.661, 9.964], [3.099, 6.575, 11.293], [10.055, 2.446, 9.112], [4.059, 4.326, 6.162], [10.076, 6.903, 7.954], [1.672, 7.078, 13.8], [5.082, 9.557, 14.595], [9.13, 8.247, 6.075], [6.52, 6.773, 7.917], [8.006, 0.011, 6.007], [4.612, 9.23, 10.785], [5.602, 4.932, 6.096], [1.937, 6.441, 5.854], [1.18, 7.725, 9.879], [5.473, 0.71, 6.745], [5.776, 5.79, 12.72], [7.048, 4.171, 8.149], [7.785, 9.044, 13.938], [9.766, 10.467, 7.86], [9.092, 0.498, 10.418], [5.439, 8.246, 9.82], [3.894, 10.564, 10.143], [3.9, 1.565, 9.448], [5.467, 2.004, 9.295], [9.202, 7.012, 12.25], [3.003, 5.303, 5.316], [2.064, 6.485, 7.479], [5.195, 10.546, 13.252], [6.536, 3.434, 16.009], [3.139, 2.948, 9.907], [4.318, 5.799, 12.049], [3.913, 1.186, 6.589], [8.391, 6.298, 11.075], [6.378, 3.376, 9.395], [6.308, 1.046, 13.847], [3.428, 8.209, 11.26], [9.46, 9.825, 6.37], [6.963, 5.725, 11.624], [7.665, 1.368, 8.202], [1.809, 9.397, 6.112], [7.967, 7.53, 10.01], [6.841, 5.403, 7.094], [6.835, 9.361, 8.121], [5.715, 9.682, 11.919], [9.269, 3.417, 10.308], [6.793, 7.977, 8.976], [0.389, 10.054, 5.586], [3.007, 0.001, 5.879], [9.857, 1.506, 14.494], [3.948, 2.685, 5.87], [3.664, 4.4, 9.29], [1.074, 7.456, 8.315], [0.328, 6.162, 5.549], [9.141, 1.09, 8.876], [9.542, 6.713, 6.427], [8.584, 1.304, 15.512], [3.537, 4.511, 7.643], [0.608, 0.699, 15.207], [1.801, 6.461, 12.283], [9.25, 5.057, 10.372], [3.166, 1.264, 8.034], [1.465, 8.93, 7.674], [10.036, 2.739, 11.559], [0.986, 5.993, 14.781], [2.218, 7.992, 5.35], [9.412, 0.862, 13.088], [6.834, 4.806, 15.171], [8.254, 5.712, 6.314], [1.004, 0.28, 11.575], [6.946, 0.243, 7.251], [10.135, 1.062, 11.622], [9.986, 9.902, 21.932], [2.982, 3.404, 20.363], [8.231, 5.808, 22.358], [8.234, 1.994, 20.843], [9.98, 3.406, 20.36], [4.733, 1.994, 20.846], [1.439, 6.124, 16.93], [7.707, 4.779, 18.131], [2.982, 8.652, 20.346], [1.234, 11.046, 22.364], [8.198, 2.168, 18.679], [8.237, 11.05, 22.364], [9.984, 6.125, 20.544], [6.484, 9.903, 21.936], [6.482, 11.379, 20.554], [1.235, 7.24, 20.826], [6.019, 5.996, 16.023], [5.043, 4.742, 18.263], [4.73, 11.05, 22.369], [3.056, 9.694, 16.606], [9.989, 8.652, 20.344], [2.984, 4.658, 21.944], [6.483, 4.661, 21.939], [8.231, 3.364, 22.315], [3.184, 3.92, 18.334], [9.982, 4.659, 21.942], [9.985, 11.379, 20.548], [3.251, 7.038, 16.757], [4.078, 0.888, 17.21], [4.843, 7.644, 15.285], [4.735, 3.362, 22.32], [2.442, 4.293, 16.374], [6.476, 9.448, 18.428], [1.234, 1.993, 20.842], [6.568, 3.128, 18.056], [3.292, 1.586, 15.455], [1.233, 8.604, 22.302], [9.366, 0.89, 17.472], [1.234, 5.802, 22.36], [9.795, 8.55, 18.137], [1.539, 5.011, 18.567], [4.905, 7.478, 18.764], [6.484, 6.126, 20.538], [8.236, 8.61, 22.297], [6.479, 3.405, 20.359], [2.985, 6.123, 20.546], [3.165, 8.504, 18.211], [8.234, 7.243, 20.824], [8.303, 10.109, 18.744], [4.735, 5.807, 22.36], [7.928, 7.52, 18.67], [2.983, 9.901, 21.934], [8.79, 9.394, 16.413], [7.167, 10.215, 15.318], [1.229, 3.359, 22.316], [6.187, 8.505, 16.643], [5.829, 7.088, 13.669], [5.946, 4.519, 13.774], [6.486, 8.656, 20.345], [10.551, 2.975, 14.531], [2.484, 2.071, 17.853], [4.785, 2.273, 18.681], [10.474, 2.547, 17.297], [8.298, 5.356, 14.822], [4.737, 8.609, 22.297], [6.18, 0.698, 17.029], [6.427, 6.238, 18.018], [2.983, 11.377, 20.55], [0.346, 10.206, 17.972], [4.514, 10.024, 18.682], [4.734, 7.242, 20.825], [1.526, 2.538, 16.033], [5.473, 2.644, 14.442], [9.549, 3.819, 18.499], [9.993, 4.66, 14.19], [0.699, 8.383, 13.766], [9.212, 7.568, 14.679], [2.352, 10.094, 14.332], [0.337, 7.653, 11.527], [3.102, 7.719, 14.226], [7.648, 9.036, 12.106], [1.326, 7.659, 18.6], [10.154, 7.071, 16.77], [5.22, 4.461, 9.79], [1.722, 9.6, 10.282], [3.732, 11.015, 12.888]]}, "run_times": ["melt and quench of 2 cells with the learned potential PET-MAD, 64 runs (158 atoms): 2,385 to 8,023 s each on 4 vCPUs (AMD EPYC, Intel Xeon).", "r²SCAN relaxation in VASP, 128 runs (158 atoms): 841 to 3,343 s each on 16 vCPUs (AMD EPYC, Intel Xeon).", "HSE06 single point in VASP, 4 runs (158 atoms): 1,158 to 1,667 s each on 16 vCPUs (AMD EPYC, Intel Xeon)."]}